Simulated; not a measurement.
{"formula": "BeH2", "space_group": "Ibam", "property": "elastic stiffness", "method": {"name": "r²SCAN, from the stresses under strains of about 1% with the atoms relaxed, at 0 K", "program": "our DFT code", "known_error": "In our tests of r²SCAN on semiconductors and insulators without moments, the bulk modulus was typically 6% from the measured one (167 crystals), and the shear modulus 4%, mostly too high (57)."}, "notes": ["The constants are the independent ones, in Voigt's notation, with x along a and y in the plane of a and b.", "The first three moduli are a polycrystal's, as Hill's means of Reuss's and Voigt's bounds, and they give the sound speeds and the Debye temperature. The hydrostatic bulk modulus is a single crystal's, in the limit of zero pressure. The minimum conductivity is Cahill's estimate of what vibrations alone would carry in the same solid fully disordered, at high temperature, and isn't the crystal's.", "An elastically stable crystal can still have unstable vibrations.", "The remaining notes are on the crystal's structure and ground state.", "The gap in r²SCAN is typically 20 to 30% too narrow, by our tests."], "caution": "The crystal's structure or ground state is in some doubt; see the notes after the results.", "structure": {"cell": {"a": 4.102, "b": 8.953, "c": 7.635}, "sites": [["Be", "4a", 0, 0, 0.25], ["Be", "8j", 0.1225, 0.1681, 0], ["H", "8j", 0.2228, 0.8109, 0], ["H", "16k", 0.2252, 0.0883, 0.1518]], "relaxed_in": "r²SCAN", "starting_structure": "a measured one from the Crystallography Open Database"}, "values": {"bulk_modulus_GPa": 27.1, "shear_modulus_GPa": 26.4, "young_modulus_GPa": 59.7, "poisson_ratio": 0.13, "elastically_stable": true, "elastic_constants_GPa": {"C11": 50.2, "C12": 2.0, "C13": 3.0, "C22": 73.8, "C23": 13.4, "C33": 94.7, "C44": 33.5, "C55": 14.7, "C66": 25.0}, "density_g_per_cm3": 0.78, "hydrostatic_bulk_modulus_GPa": 25.8, "bulk_modulus_bounds_GPa": [25.8, 28.4], "shear_modulus_bounds_GPa": [24.8, 28.0], "universal_anisotropy_index": 0.75, "bulk_over_shear_modulus": 1.03, "young_moduli_along_x_y_z_GPa": [50.1, 71.9, 92.1], "linear_compressibilities_along_x_y_z_per_TPa": [19.0, 11.5, 8.33], "longitudinal_sound_speed_km_per_s": 8.91, "transverse_sound_speed_km_per_s": 5.8, "mean_sound_speed_km_per_s": 6.36, "debye_temperature_K": 956, "minimum_lattice_thermal_conductivity_W_per_m_K": 2.9}, "measured": ["Measured on BeH2 (amorphous): density 0.65 g/cm³ (298 K)."], "ground_state": {"method": "r²SCAN", "program": "our DFT code", "energy_above_hull_meV_per_atom": 0, "magnetic_order": "none"}, "notes_on_the_results": {"notes": ["The remaining notes are on the crystal's structure and ground state.", "Only estimates put some other structures of this formula higher, so one may still be lower. They rest partly on a stored DFT result in ABINIT's r²SCAN, shifted by a fit to the scale of our DFT code's r²SCAN, and partly on a structure that a learned potential relaxed, and DFT didn't."]}, "run_times": {"this_property": ["Our DFT code, r²SCAN relaxation in a fixed cell for the elastic constants, 7 runs (18 atoms, 144 k-points): from 3 s (1 step) to 19 s (5 steps) on 16 vCPUs, summing to 69 s."]}}